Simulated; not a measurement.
{"material": "P-31m Ta₂N(11-2-1) on Fd-3m LiZn(110)", "family": "joints between two conductors", "design": {"substrate": "LiZn", "film": "Ta2N", "fit": 1}, "method": "One abrupt interface between two stoichiometric slabs in vacuum, at 0 K, with the film strained to the substrate. Indices are on the axes of each space group's standard setting. Each crystal was relaxed beforehand in r²SCAN+rVV10 in VASP. The learned potential PET-MAD ranked its faces and endings, and with D3 chose the arrangement, and but for magnetic metals and some other magnets set the film's thinning and inner displacements and each slab's far face, which DFT holds as they are. r²SCAN+rVV10 in our DFT code (PAW, 480 eV, dipole correction) relaxed up to 6 Å on each side of the interface, and the same atoms of each slab alone, for up to three pairs of endings. The values are those of the pair with the highest work of separation less the cost of its two cuts, which is the potential's less what the bare slabs gain in DFT.", "check_against_measurements": {"summary": "The works were compared with published values for 30 pairs. The 6 pairs of solid elements, whose values rest on estimated surface energies, were 0.27 J/m² off (root mean square), but the 24 of a metal on a carbide, nitride or boride, mostly measured as liquid drops and then raised by 28% (the median by which the solid metals' calculated surface energies exceed their liquids' measured surface tensions), were 1.3 J/m² too high on average, and their differences hardly beat predicting none (1.15 against 1.26 J/m²). The work functions of 41 faces, nearly all of elements, were 0.31 eV off, and 0.11 eV too low on average. Works between other compounds, and the distance, are unchecked. About a fifth of the library was added after this comparison: most of its magnets, ordered alloys and semimetals, every crystal of over 24 atoms, and those with Pr, Nd or a noble gas.", "properties": {"work of separation": {"bar": "missed, with an error in a change of 1.18 J/m², against a bar of 0.45 and 1.44 for predicting no change", "least_change_taken_as_resolved": "1.45 J/m²"}, "contact potential": {"bar": "missed, with an error in a change of 0.41 eV, against a bar of 0.30 and 0.82 for predicting no change", "least_change_taken_as_resolved": "0.45 eV"}}}, "warnings": ["Nothing tests how far the two crystals would react in time, or whether this interface could be grown. Other faces, endings or oxygen contents can give very different values."], "substrate": {"formula": "LiZn", "space_group": "Fd-3m", "lattice_lengths_A": [6.076, 6.076, 6.076], "face": "(110)", "cells_in_the_ending": 1, "outer_planes_before_relaxing": "Li₂Zn₂, Li₂Zn₂ at 2.1 Å", "on_the_relaxed_bare_face": "each element's outermost atom lies at a depth of 0.0 Å for Li and 0.3 Å for Zn", "bare_work_function_eV": 3.92}, "film": {"formula": "Ta2N", "space_group": "P-31m", "lattice_lengths_A": [5.279, 5.279, 4.923], "face": "(11-2-1)", "cells_in_the_ending": 1, "outer_planes_before_relaxing": "Ta₃N₂, Ta₃ at 0.4 Å, N at 1.3 Å, Ta₃N₂ at 2.4 Å", "on_the_relaxed_bare_face": "each element's outermost atom lies at a depth of 0.0 Å for N and 0.2 Å for Ta", "note": "The lattice lengths are the unstrained crystal's, and the bare levels the strained film's.", "bare_work_function_eV": 4.37}, "fit": "2 cells of Ta₂N(11-2-1) on 4 of LiZn(110), with [1-21-3] along [1-1-2], in 104.4 Å² and 186 atoms; the film is strained by +3.7% and −1.4% in the plane and −0.5% along its normal", "values": {"work_of_separation_J_per_m2": 2.45, "shortest_distance_across_A": 2.04, "contact_potential_eV": 0.45}, "standard_errors": {}, "definitions": {"work_of_separation_J_per_m2": "The energy to part the interface into two relaxed slabs, with the film still strained.", "shortest_distance_across_A": "The shortest distance between an atom of the substrate and one of the film.", "contact_potential_eV": "The film's work function less the substrate's, on the bare faces that join."}, "search": ["the learned potential PET-MAD, with D3's dispersion, relaxed 32 placings of 2 pairs of endings, and has a work of separation of 2.82 J/m² for this one", "LiZn ends, before relaxing and in one cell of its face, in Li₂Zn₂, Li₂Zn₂ at 2.1 Å", "Ta₂N ends, before relaxing and in one cell of its face, in Ta₃N₂, Ta₃ at 0.4 Å, N at 1.3 Å, Ta₃N₂ at 2.4 Å"], "other_endings": ["in the same DFT with Ta₂N ending in N, Ta₃N₂ at 1.1 Å, Ta₃ at 1.3 Å, N at 2.3 Å, which ranks 0.24 J/m² behind: contact potential +0.31 eV and work of separation 2.23 J/m², with a bare work function of 4.23 eV for Ta₂N and N–Li nearest across (its joined cell's furthest atom, of Li, moved 0.97 Å)"], "bonding": "shortest distance across 2.04 Å (N–Li, the film's atom first); contacts within 1.17 times their covalent radii and 0.7 Å of both atoms' shortest: N–Li 3.8 per nm² at 2.04–2.32 Å, Ta–Zn 21.1 per nm² at 2.62–3.22 Å, Ta–Li 9.6 per nm² at 2.70–3.35 Å", "structure": {"cell_A": [[4.297, 6.076, 0.0], [-12.89, 6.076, 0.0], [0.0, 0.0, 38.4]], "symbols": "Li Li Zn Zn Li Li Zn Zn Li Li Zn Zn Li Li Zn Zn Li Li Zn Zn Li Li Zn Zn Li Li Zn Zn Li Li Zn Zn Li Li Zn Zn Li Li Zn Zn Li Li Zn Zn Li Li Zn Zn Li Li Zn Zn Li Li Zn Zn Li Li Zn Zn Li Li Zn Zn Li Li Zn Zn Li Li Zn Zn Li Li Zn Zn Li Li Zn Zn Li Li Zn Zn Li Li Zn Zn Li Li Zn Zn Li Li Zn Zn N Ta Ta Ta N N Ta Ta Ta N Ta Ta Ta N N Ta Ta Ta N Ta Ta Ta N N Ta Ta Ta N Ta Ta Ta N N Ta Ta Ta N Ta Ta Ta N N Ta Ta Ta N Ta Ta Ta N N Ta Ta Ta N Ta Ta Ta N N Ta Ta Ta N Ta Ta Ta N N Ta Ta Ta N Ta Ta Ta N N Ta Ta Ta N Ta Ta Ta N N Ta Ta Ta", "substrate_atoms": 96, "positions_from_the_learned_potential_A": [[-8.59, 10.75, 7.55], [-6.44, 8.99, 7.55], [-6.44, 6.2, 7.83], [-8.59, 7.48, 7.83], [-6.44, 7.67, 9.9], [-8.59, 6.0, 9.9], [-8.59, 9.15, 9.73], [-6.44, 10.6, 9.73], [-8.59, 10.6, 11.93], [-6.44, 9.15, 11.93], [-10.74, 6.05, 11.9], [-8.59, 7.62, 11.9], [-6.47, 7.63, 13.87], [-8.61, 6.03, 14.02], [-8.63, 9.13, 14.11], [-6.46, 10.6, 13.95], [-8.62, 10.57, 16.43], [-6.51, 9.02, 15.94], [-6.48, 6.04, 15.8], [-8.67, 7.46, 16.21], [-6.67, 7.33, 17.79], [-8.26, 5.55, 18.76], [-8.49, 8.78, 18.83], [-6.45, 10.39, 18.09], [-8.59, 4.68, 7.55], [-2.15, 8.99, 7.55], [-2.15, 6.2, 7.83], [-4.3, 7.48, 7.83], [-2.15, 7.67, 9.9], [-4.3, 6.0, 9.9], [-4.3, 9.15, 9.73], [-6.44, 4.52, 9.73], [-8.59, 4.52, 11.93], [-6.44, 3.07, 11.93], [-6.44, 6.05, 11.9], [-4.3, 7.62, 11.9], [-2.14, 7.54, 13.95], [-4.32, 6.1, 13.96], [-4.3, 9.1, 14.03], [-6.44, 4.5, 13.92], [-8.62, 4.44, 16.32], [-2.18, 9.02, 15.91], [-2.11, 6.24, 16.29], [-4.35, 7.57, 16.13], [-2.32, 8.14, 18.43], [-4.34, 6.07, 18.28], [-4.75, 8.68, 18.5], [-6.24, 4.58, 17.75], [0.0, 4.68, 7.55], [-10.74, 8.99, 7.55], [-10.74, 6.2, 7.83], [0.0, 1.4, 7.83], [-10.74, 7.67, 9.9], [-8.59, 12.08, 9.9], [-0.0, 3.08, 9.73], [2.15, 4.52, 9.73], [0.0, 4.52, 11.93], [2.15, 3.07, 11.93], [2.15, 6.05, 11.9], [0.0, 1.55, 11.9], [-10.76, 7.61, 14.02], [-0.01, 0.02, 14.14], [0.02, 3.12, 14.18], [2.17, 4.6, 14.1], [0.06, 4.67, 16.53], [-10.66, 9.13, 16.19], [-10.77, 5.94, 16.01], [0.14, 1.54, 16.34], [-10.46, 6.95, 18.3], [4.19, 5.93, 18.58], [1.01, 2.87, 18.41], [1.89, 5.08, 18.47], [-4.29, 4.68, 7.55], [-2.15, 2.92, 7.55], [2.15, 6.2, 7.83], [0.0, 7.48, 7.83], [-2.15, 1.59, 9.9], [0.0, 6.0, 9.9], [-4.3, 3.08, 9.73], [-2.15, 4.52, 9.73], [-4.29, 4.52, 11.93], [-2.15, 3.07, 11.93], [-2.15, 6.05, 11.9], [0.0, 7.62, 11.9], [-2.11, 1.57, 14.05], [0.03, 6.08, 14.13], [-4.28, 3.05, 13.97], [-2.14, 4.6, 14.09], [-4.24, 4.6, 16.03], [-2.11, 3.16, 16.3], [2.22, 6.29, 16.29], [0.04, 7.8, 16.09], [-1.51, 2.44, 18.71], [0.27, 6.78, 18.29], [-4.15, 3.29, 18.4], [-1.95, 5.42, 18.82], [-11.11, 7.87, 30.85], [-2.9, 5.34, 30.06], [-2.15, 2.4, 29.9], [2.9, 5.26, 29.95], [-1.06, 4.26, 30.07], [-1.77, 7.25, 30.11], [-0.01, 6.16, 29.63], [-4.97, 3.14, 29.81], [0.78, 3.18, 29.78], [1.9, 6.69, 28.78], [-0.51, 1.17, 27.87], [-1.9, 7.24, 27.8], [-1.2, 4.24, 27.78], [-5.13, 3.11, 27.65], [0.6, 3.1, 27.65], [-10.47, 8.07, 27.44], [1.67, 5.03, 27.45], [-3.36, 1.98, 27.46], [-2.21, 5.56, 26.46], [-0.37, 6.08, 25.5], [0.33, 3.03, 25.49], [-5.39, 3.05, 25.5], [1.44, 4.96, 25.3], [-3.59, 1.94, 25.31], [2.52, 6.89, 25.14], [-2.49, 3.86, 25.12], [-9.64, 9.94, 25.12], [0.07, 1.35, 24.18], [-10.98, 7.97, 23.21], [-3.81, 1.84, 23.18], [1.19, 4.92, 23.17], [-2.75, 3.8, 22.96], [-9.88, 9.87, 22.96], [-1.62, 5.71, 22.79], [-8.8, 11.8, 22.86], [-0.94, 2.68, 22.85], [0.24, 6.23, 21.79], [2.14, 6.76, 20.93], [-10.09, 9.88, 20.83], [-2.94, 3.66, 20.85], [3.97, 5.74, 20.64], [-1.11, 2.59, 20.68], [0.71, 1.53, 20.71], [-0.03, 4.48, 20.52], [-0.74, 7.69, 20.63], [-4.67, 4.83, 30.85], [-9.35, 8.38, 30.06], [-8.59, 5.44, 29.9], [-3.55, 8.3, 29.95], [-7.51, 7.3, 30.07], [-8.21, 10.29, 30.11], [-6.45, 9.2, 29.63], [-11.41, 6.18, 29.81], [-5.67, 6.22, 29.78], [-4.54, 9.73, 28.78], [-6.95, 4.21, 27.87], [-8.35, 10.27, 27.8], [-7.64, 7.28, 27.78], [-11.58, 6.15, 27.65], [-5.85, 6.14, 27.65], [-4.03, 5.04, 27.44], [-4.78, 8.07, 27.45], [-9.8, 5.02, 27.46], [-8.65, 8.6, 26.46], [-6.82, 9.12, 25.5], [-6.11, 6.07, 25.49], [-11.83, 6.09, 25.5], [-5.0, 8.0, 25.3], [-10.02, 4.98, 25.32], [-3.92, 9.93, 25.13], [-8.91, 6.9, 25.14], [-3.19, 6.89, 25.11], [-6.37, 4.39, 24.16], [-4.55, 4.91, 23.13], [-10.27, 4.9, 23.2], [-5.25, 7.97, 23.17], [-9.16, 6.86, 22.99], [-3.45, 6.83, 22.96], [-8.05, 8.78, 22.79], [-2.35, 8.76, 22.84], [-7.37, 5.71, 22.83], [-6.2, 9.31, 21.78], [-4.29, 9.86, 20.98], [-3.64, 6.89, 20.85], [-9.38, 6.77, 20.93], [-2.5, 8.76, 20.62], [-7.55, 5.68, 20.65], [-5.75, 4.56, 20.48], [-6.42, 7.51, 20.57], [-7.17, 10.75, 20.59]], "relaxed_positions_A": [[-8.59, 10.75, 7.55], [-6.44, 8.99, 7.55], [-6.44, 6.2, 7.83], [-8.59, 7.48, 7.83], [-6.44, 7.67, 9.9], [-8.59, 6.0, 9.9], [-8.59, 9.15, 9.73], [-6.44, 10.6, 9.73], [-8.59, 10.6, 11.93], [-6.44, 9.15, 11.93], [-10.74, 6.05, 11.9], [-8.59, 7.62, 11.9], [-6.47, 7.62, 13.89], [-8.62, 6.04, 14.04], [-8.61, 9.13, 14.15], [-6.47, 10.6, 13.98], [-8.64, 10.56, 16.46], [-6.51, 9.02, 15.98], [-6.48, 6.01, 15.87], [-8.69, 7.48, 16.29], [-6.71, 7.32, 17.87], [-8.29, 5.53, 18.82], [-8.52, 8.76, 18.9], [-6.5, 10.43, 18.13], [-8.59, 4.68, 7.55], [-2.15, 8.99, 7.55], [-2.15, 6.2, 7.83], [-4.3, 7.48, 7.83], [-2.15, 7.67, 9.9], [-4.3, 6.0, 9.9], [-4.3, 9.15, 9.73], [-6.44, 4.52, 9.73], [-8.59, 4.52, 11.93], [-6.44, 3.07, 11.93], [-6.44, 6.05, 11.9], [-4.3, 7.62, 11.9], [-2.15, 7.54, 13.97], [-4.33, 6.11, 14.0], [-4.31, 9.12, 14.07], [-6.46, 4.52, 13.92], [-8.63, 4.46, 16.38], [-2.19, 9.06, 15.91], [-2.14, 6.22, 16.36], [-4.36, 7.6, 16.23], [-2.33, 8.12, 18.47], [-4.4, 6.09, 18.35], [-4.79, 8.72, 18.57], [-6.26, 4.57, 17.88], [0.0, 4.68, 7.55], [-10.74, 8.99, 7.55], [-10.74, 6.2, 7.83], [0.0, 1.4, 7.83], [-10.74, 7.67, 9.9], [-8.59, 12.08, 9.9], [-0.0, 3.08, 9.73], [2.15, 4.52, 9.73], [0.0, 4.52, 11.93], [2.15, 3.07, 11.93], [2.15, 6.05, 11.9], [0.0, 1.55, 11.9], [-10.76, 7.62, 14.03], [-0.02, 0.01, 14.19], [0.0, 3.13, 14.22], [2.15, 4.58, 14.12], [0.04, 4.66, 16.61], [-10.68, 9.14, 16.23], [-10.78, 5.95, 16.05], [0.14, 1.55, 16.41], [-10.46, 6.95, 18.36], [4.21, 5.96, 18.62], [1.01, 2.85, 18.49], [1.9, 5.08, 18.58], [-4.29, 4.68, 7.55], [-2.15, 2.92, 7.55], [2.15, 6.2, 7.83], [0.0, 7.48, 7.83], [-2.15, 1.59, 9.9], [0.0, 6.0, 9.9], [-4.3, 3.08, 9.73], [-2.15, 4.52, 9.73], [-4.29, 4.52, 11.93], [-2.15, 3.07, 11.93], [-2.15, 6.05, 11.9], [0.0, 7.62, 11.9], [-2.13, 1.57, 14.07], [0.01, 6.07, 14.18], [-4.3, 3.07, 14.02], [-2.17, 4.59, 14.11], [-4.26, 4.61, 16.1], [-2.13, 3.15, 16.32], [2.21, 6.3, 16.39], [0.0, 7.81, 16.17], [-1.54, 2.39, 18.75], [0.27, 6.78, 18.37], [-4.16, 3.31, 18.48], [-2.0, 5.39, 18.91], [-11.09, 7.86, 30.93], [-2.88, 5.33, 30.14], [-2.12, 2.39, 29.98], [2.92, 5.25, 30.02], [-1.04, 4.26, 30.14], [-1.74, 7.24, 30.18], [0.02, 6.15, 29.71], [-4.94, 3.13, 29.88], [0.8, 3.17, 29.85], [1.93, 6.68, 28.85], [-0.48, 1.16, 27.94], [-1.88, 7.23, 27.87], [-1.17, 4.23, 27.86], [-5.11, 3.1, 27.73], [0.62, 3.09, 27.72], [-10.45, 8.07, 27.52], [1.69, 5.02, 27.52], [-3.33, 1.97, 27.53], [-2.19, 5.55, 26.54], [-0.35, 6.07, 25.57], [0.36, 3.02, 25.57], [-5.36, 3.04, 25.57], [1.46, 4.94, 25.37], [-3.56, 1.93, 25.38], [2.55, 6.87, 25.21], [-2.45, 3.84, 25.2], [-9.61, 9.91, 25.2], [0.09, 1.33, 24.25], [-10.96, 7.95, 23.33], [-3.8, 1.83, 23.26], [1.2, 4.87, 23.24], [-2.72, 3.79, 23.04], [-9.86, 9.84, 23.05], [-1.59, 5.68, 22.86], [-8.78, 11.77, 22.93], [-0.91, 2.65, 22.92], [0.25, 6.2, 21.84], [2.14, 6.72, 20.99], [-10.08, 9.82, 20.93], [-2.95, 3.64, 20.96], [3.95, 5.7, 20.69], [-1.13, 2.57, 20.74], [0.72, 1.51, 20.79], [-0.03, 4.46, 20.59], [-0.72, 7.7, 20.7], [-4.64, 4.82, 30.93], [-9.32, 8.37, 30.14], [-8.57, 5.43, 29.98], [-3.53, 8.29, 30.02], [-7.48, 7.29, 30.14], [-8.19, 10.28, 30.18], [-6.43, 9.19, 29.71], [-11.39, 6.17, 29.88], [-5.65, 6.21, 29.85], [-4.52, 9.72, 28.85], [-6.93, 4.2, 27.94], [-8.33, 10.26, 27.87], [-7.62, 7.27, 27.86], [-11.55, 6.14, 27.73], [-5.83, 6.13, 27.72], [-4.0, 5.03, 27.52], [-4.75, 8.06, 27.52], [-9.78, 5.01, 27.53], [-8.63, 8.59, 26.54], [-6.79, 9.11, 25.57], [-6.09, 6.06, 25.57], [-11.81, 6.08, 25.57], [-4.98, 7.98, 25.36], [-10.0, 4.97, 25.38], [-3.89, 9.91, 25.21], [-8.88, 6.89, 25.21], [-3.17, 6.87, 25.19], [-6.35, 4.36, 24.24], [-4.52, 4.9, 23.27], [-10.24, 4.89, 23.27], [-5.24, 7.93, 23.24], [-9.13, 6.85, 23.08], [-3.42, 6.8, 23.05], [-8.02, 8.76, 22.86], [-2.33, 8.75, 22.92], [-7.35, 5.68, 22.91], [-6.18, 9.29, 21.83], [-4.28, 9.86, 21.03], [-3.65, 6.87, 20.95], [-9.39, 6.77, 21.02], [-2.51, 8.71, 20.71], [-7.57, 5.66, 20.74], [-5.74, 4.55, 20.57], [-6.39, 7.48, 20.66], [-7.15, 10.75, 20.65]], "largest_force_eV_per_A": 0.05}, "run_times": ["structure search with the learned potential PET-MAD and D3 (186 atoms): 458 s on 16 vCPUs (AMD EPYC).", "r²SCAN+rVV10 relaxation of a slab in our DFT code, 5 runs (90 to 186 atoms): 55 to 567 s each on 16 vCPUs (AMD EPYC, Intel Xeon).", "r²SCAN+rVV10 single point of a slab in our DFT code, 5 runs (90 to 186 atoms): 31 to 236 s each on 16 vCPUs (AMD EPYC)."]}